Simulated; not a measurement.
{"title": "P in place of As, by its depth in GaAs(001)-c(4×4)β", "sort": "surface segregation", "process": "epitaxy on GaAs from the vapour, or its doping, pretreatment or contamination", "equation": "P (deep) + As (shallow) → P (shallow) + As (deep)", "surface": "GaAs(001)-c(4×4)β: blocks of three As dimers on a whole layer of As. It is clean.", "series": [{"series": "surface segregation, as the dopant changes (its sublattice: anion sites; crystal: GaAs; face: (001)-c(4×4)β; cover: none)", "what_changes": "the dopant", "here": "P"}, {"series": "surface segregation, as the crystal changes (dopant: P; its sublattice: anion sites; face: (001)-c(4×4)β; cover: none)", "what_changes": "the crystal", "here": "GaAs"}, {"series": "surface segregation, as the face changes (dopant: P; its sublattice: anion sites; crystal: GaAs; cover: none)", "what_changes": "the face", "here": "(001)-c(4×4)β"}, {"series": "surface segregation, as the strain changes (dopant: P; its sublattice: anion sites; crystal: GaAs; face: (001)-c(4×4)β; cover: none)", "what_changes": "the strain", "here": "none"}], "method": {"slab": "The slab has 14 atomic layers, and was built at the bulk's r²SCAN+rVV10 lattice constants. Its lowest two layers are held, as is the underside's ending of H on three dangling bonds in four. The top's reconstruction and cover were chosen, and weren't tested against others. The dopant was relaxed from the lattice's sites. No other form, such as an interstitial, was searched for. For this record DFT relaxed all but the 28 held atoms of the slab's 122 (Ga₄₈As₆₁PH₁₂), in a periodic cell of 11.30 by 11.30 Å at 90° (1.28 nm²) that is 32.5 Å high.", "dft": "Plane-wave PAW DFT in our DFT code, with a cutoff of 510 eV (around which the plane waves fade out), a 2×2 mesh of k-points shifted from Γ by 0.5 and 0.5 of a step, Gaussian smearing of 0.02 eV and a dipole correction. Structures were converged on r²SCAN+rVV10's own forces, to 0.03 eV/Å unless a doubt says otherwise, by our optimiser, in which a learned potential only chooses the next point. Each energy is then a single point with a search for lower electronic states, magnetic ones included. The values in HSE06-D3(BJ), rev-vdW-DF2, RPBE and ωB97M-V are such single points on r²SCAN+rVV10's structures, and not those methods' own minima or saddles. RPBE has no dispersion term, so can put a state that dispersion binds, as it does a large adsorbed molecule, far too high.", "search": "Each slab was relaxed by DFT from the built lattice, with no search for rebuilt forms, so a lower form may exist."}, "known_errors": ["This sort of step missed our check against measurements. Against 6 measured segregation enthalpies on Si(001) and Ge(001), r²SCAN+rVV10 was off by 0.29 eV on average (53% of their mean size), and too low in 4. On the same structures the error was 0.30 eV (53%) in HSE06-D3(BJ), 0.26 eV (47%) in rev-vdW-DF2, 0.28 eV (51%) in RPBE. Of 9 differences over 0.3 eV between those cases, r²SCAN+rVV10 had the right sign in 8, and was off by 0.39 eV (72%) on average. The references are all one laboratory's, from growth that may not have reached equilibrium, and no compound was checked.", "On our structures, mostly of non-metals, VASP's single points repeated 133 of r²SCAN+rVV10's barriers to 0.008 eV on average (1% of their mean size), and 159 reaction energies to 0.012 eV (1%). A finer k-mesh moved such values by under 0.01 eV on average (under 1%), and by 0.17 eV at most.", "Segregation energies can depend more on the k-mesh than that average, where the dopant gives a carrier. A dopant can also give its carrier to the surface's own states, and its energy then needn't have levelled off by the deep reference's layer.", "Energies are electronic ones, extrapolated to no smearing, with no zero-point, thermal or entropy terms and no spin–orbit coupling. They hold for this slab and coverage, and the slab's size wasn't varied for this case."], "values": [{"quantity": "segregation energy to the top atomic layer", "definition": "The neutral slab's energy with the P atom there, less that with it in the eighth atomic layer, so it's negative where the shallower site is favoured. There is one P atom to 128 Å² of the face, so neither state is the dilute bulk's. Where a layer has several such sites, the lowest counts.", "eV": {"r²SCAN+rVV10": 0.39, "HSE06-D3(BJ)": 0.38, "rev-vdW-DF2": 0.41, "RPBE": 0.42, "ωB97M-V": 0.37}, "agreement": "The slab's 4 methods with dispersion agree on the sign, and span 0.04 eV, or 10% of r²SCAN+rVV10's value. RPBE, without dispersion, has the same sign as r²SCAN+rVV10."}, {"quantity": "segregation energy to the second atomic layer (a fourfold site next to two anions)", "definition": "As for the value before, at this site.", "eV": {"r²SCAN+rVV10": 0.1, "HSE06-D3(BJ)": 0.09, "rev-vdW-DF2": 0.11, "RPBE": 0.11, "ωB97M-V": 0.08}, "agreement": "The slab's 4 methods with dispersion agree on the sign, and span 0.03 eV. RPBE, without dispersion, has the same sign as r²SCAN+rVV10."}, {"quantity": "segregation energy to the second atomic layer (a threefold site next to one anion)", "definition": "As for the value before, at this site.", "eV": {"r²SCAN+rVV10": 0.24, "HSE06-D3(BJ)": 0.24, "rev-vdW-DF2": 0.27, "RPBE": 0.26, "ωB97M-V": 0.24}, "agreement": "The slab's 4 methods with dispersion agree on the sign, and span 0.03 eV, or 13% of r²SCAN+rVV10's value. RPBE, without dispersion, has the same sign as r²SCAN+rVV10."}, {"quantity": "segregation energy to the fourth atomic layer", "definition": "As for the value before, at this site.", "eV": {"r²SCAN+rVV10": -0.09, "HSE06-D3(BJ)": -0.1, "rev-vdW-DF2": -0.09, "RPBE": -0.09, "ωB97M-V": -0.1}, "agreement": "The slab's 4 methods with dispersion agree on the sign, and span 0.01 eV. RPBE, without dispersion, has the same sign as r²SCAN+rVV10."}, {"quantity": "segregation energy to the sixth atomic layer", "definition": "As for the value before, at this site.", "eV": {"r²SCAN+rVV10": 0.01, "HSE06-D3(BJ)": 0.01, "rev-vdW-DF2": 0.01, "RPBE": 0.01, "ωB97M-V": 0.01}, "agreement": "The slab's 4 methods with dispersion agree on the sign, and span 0.00 eV."}], "states": {"about": "All of these are r²SCAN+rVV10's, unless a key names another method. An atom's number is its place in the cell, and a bonded neighbour is any atom within about 1.3 times the sum of the covalent radii, which at a saddle can be a mere contact. Bader's charges are left out where their basins were doubtful, and on a slab with covalent bonds between like atoms, where their signs can mislead. Löwdin's are on another scale, and are too positive by the electrons that their orbitals miss, as their mean shows. A slab's gap and edges are those of the whole thin slab at its k-points, surface states and underside included, so they aren't the material's own. Those points omit Γ, so they can overstate even the slab's gap, and serve only to compare states. The dipole is the whole cell's, and is positive where its positive end is on top.", "each": [{"state": "P in the top atomic layer", "formula": "Ga₄₈As₆₁PH₁₂", "forms_relaxed_by_dft": 2, "bonded_neighbours_Å": {"P2": "As10 2.37, As8 2.37, As3 2.47"}, "loewdin_charges_e": {"P2": 0.01, "mean of all atoms": 0.03}, "gap_eV": {"r²SCAN+rVV10": 1.26, "HSE06-D3(BJ)": 1.69}, "band_edges_from_the_vacuum_eV": {"r²SCAN+rVV10": {"highest_filled": -5.37, "lowest_empty": -4.1}, "HSE06-D3(BJ)": {"highest_filled": -5.58, "lowest_empty": -3.88}}, "dipole_e_Å": -0.46, "positions_Å": "P2 8.79 3.41 25.14; As3 10.55 5.14 25.25; As8 9.86 1.52 24.20; As10 7.11 4.29 23.73"}, {"state": "P in the second atomic layer (a fourfold site next to two anions)", "formula": "Ga₄₈As₆₁PH₁₂", "forms_relaxed_by_dft": 1, "bonded_neighbours_Å": {"P10": "Ga20 2.34, Ga18 2.52, As2 2.38, As4 2.39"}, "loewdin_charges_e": {"P10": 0.07, "mean of all atoms": 0.03}, "gap_eV": {"r²SCAN+rVV10": 1.23, "HSE06-D3(BJ)": 1.66}, "band_edges_from_the_vacuum_eV": {"r²SCAN+rVV10": {"highest_filled": -5.3, "lowest_empty": -4.07}, "HSE06-D3(BJ)": {"highest_filled": -5.5, "lowest_empty": -3.84}}, "dipole_e_Å": -0.41, "positions_Å": "As2 8.70 3.42 25.19; As4 6.13 6.01 25.12; P10 7.08 4.34 23.70; Ga18 5.55 2.63 22.67; Ga20 8.39 5.56 22.20"}, {"state": "P in the second atomic layer (a threefold site next to one anion)", "formula": "Ga₄₈As₆₁PH₁₂", "forms_relaxed_by_dft": 1, "bonded_neighbours_Å": {"P7": "As1 2.35, Ga15 2.36, Ga18 2.36"}, "loewdin_charges_e": {"P7": -0.13, "mean of all atoms": 0.03}, "gap_eV": {"r²SCAN+rVV10": 1.25, "HSE06-D3(BJ)": 1.68}, "band_edges_from_the_vacuum_eV": {"r²SCAN+rVV10": {"highest_filled": -5.3, "lowest_empty": -4.05}, "HSE06-D3(BJ)": {"highest_filled": -5.51, "lowest_empty": -3.83}}, "dipole_e_Å": -0.41, "positions_Å": "As1 5.19 -0.56 25.19; P7 4.14 1.20 24.06; Ga15 2.78 -0.04 22.58; Ga18 5.47 2.54 22.65"}, {"state": "P in the fourth atomic layer", "formula": "Ga₄₈As₆₁PH₁₂", "forms_relaxed_by_dft": 5, "bonded_neighbours_Å": {"P28": "Ga20 2.33, Ga22 2.33, Ga38 2.36, Ga36 2.36"}, "loewdin_charges_e": {"P28": -0.08, "mean of all atoms": 0.03}, "gap_eV": {"r²SCAN+rVV10": 1.27, "HSE06-D3(BJ)": 1.7}, "band_edges_from_the_vacuum_eV": {"r²SCAN+rVV10": {"highest_filled": -5.3, "lowest_empty": -4.04}, "HSE06-D3(BJ)": {"highest_filled": -5.51, "lowest_empty": -3.81}}, "dipole_e_Å": -0.41, "positions_Å": "Ga20 8.38 5.63 22.15; Ga22 5.63 8.38 22.15; P28 7.01 7.00 20.87; Ga36 5.55 5.55 19.71; Ga38 8.46 8.46 19.71"}, {"state": "P in the sixth atomic layer", "formula": "Ga₄₈As₆₁PH₁₂", "forms_relaxed_by_dft": 2, "bonded_neighbours_Å": {"P42": "Ga50 2.37, Ga36 2.38, Ga34 2.38, Ga52 2.39"}, "loewdin_charges_e": {"P42": -0.07, "mean of all atoms": 0.03}, "gap_eV": {"r²SCAN+rVV10": 1.25, "HSE06-D3(BJ)": 1.68}, "band_edges_from_the_vacuum_eV": {"r²SCAN+rVV10": {"highest_filled": -5.31, "lowest_empty": -4.05}, "HSE06-D3(BJ)": {"highest_filled": -5.51, "lowest_empty": -3.83}}, "dipole_e_Å": -0.41, "positions_Å": "Ga34 8.37 2.78 19.62; Ga36 5.55 5.47 19.63; P42 6.98 4.15 18.27; Ga50 5.62 2.80 16.87; Ga52 8.37 5.56 16.94"}, {"state": "P in the eighth atomic layer", "formula": "Ga₄₈As₆₁PH₁₂", "forms_relaxed_by_dft": 5, "bonded_neighbours_Å": {"P57": "Ga51 2.37, Ga68 2.37, Ga65 2.38, Ga50 2.38"}, "loewdin_charges_e": {"P57": -0.07, "mean of all atoms": 0.03}, "gap_eV": {"r²SCAN+rVV10": 1.25, "HSE06-D3(BJ)": 1.68}, "band_edges_from_the_vacuum_eV": {"r²SCAN+rVV10": {"highest_filled": -5.31, "lowest_empty": -4.05}, "HSE06-D3(BJ)": {"highest_filled": -5.51, "lowest_empty": -3.83}}, "dipole_e_Å": -0.41, "positions_Å": "Ga50 5.55 2.80 16.79; Ga51 2.80 5.54 16.80; P57 4.18 4.18 15.43; Ga65 2.81 2.79 14.08; Ga68 5.55 5.57 14.08"}]}, "run_times": ["r²SCAN+rVV10 relaxation in our DFT code, with the learned potential PET-MAD choosing the steps, 16 runs (122 atoms): 113 to 442 s each on 16 vCPUs (AMD EPYC, Intel Xeon).", "r²SCAN+rVV10 single point in our DFT code, with a search for lower electronic states, 16 runs (122 atoms): 231 to 807 s each on 16 vCPUs (AMD EPYC, Intel Xeon).", "rev-vdW-DF2 single point in our DFT code, with a search for lower electronic states, 6 runs (122 atoms): 229 to 532 s each on 16 vCPUs (AMD EPYC, Intel Xeon).", "RPBE single point in our DFT code, with a search for lower electronic states, 6 runs (122 atoms): 158 to 507 s each on 16 vCPUs (AMD EPYC, Intel Xeon).", "HSE06-D3(BJ) single point in our DFT code, with a search for lower electronic states, 6 runs (122 atoms): 629 to 1,928 s each on 32 vCPUs (AMD EPYC, AMD EPYC 9755, Intel Xeon).", "ωB97M-V single point in our DFT code, with a search for lower electronic states, 6 runs (122 atoms): 4,828 to 9,157 s each on 32 vCPUs (AMD EPYC 9755, Intel Xeon)."]}